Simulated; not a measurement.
{"material": "amorphous SiO₂/largely crystalline HfO₂ with an oxide layer of 75% In and 25% Lu", "family": "dipole layers between amorphous silica and largely crystalline hafnia", "design": {"dopant": "In", "codopant": "Lu", "share": 25}, "added_cations_1e14_per_cm2": {"In": 5.44, "Lu": 1.81}, "method": "Learned potentials made this structure. NEP89 quenched the two films, and PET-MAD relaxed them, and then, with every mass set to 25 u, melted the middle of the stack at 5000 K, held it at 3200 K for 4.5 ps, cooled it to 1400 K in 9 ps and then to 100 K, and relaxed it. r²SCAN at 500 eV (PAW, Γ point, dipole correction) then relaxed it for up to 12 steps, towards 0.12 eV/Å. Atoms tagged 0 stayed where the potentials put them, and those tagged 2 moved as one body. The undoped stacks' and crystalline oxides' values were calculated beforehand in the DFT code, with the same PAW files. A threshold shift is the vacuum step of a blank, which is the same stack with a layer of HfO₂, less this stack's.", "check_against_measurements": "This method missed its check: for six elements, differences between mean shifts were 0.32 V off, where 0.25 was allowed and predicting no change gives 0.44. That supports a large change's direction, and not its size. The other quantities are unchecked. No measured shift was compared for In. No measured shift was compared for Lu.", "limits": "There is no silicon channel, gate metal or fixed charge, and the layer was put at the interface by hand. The potentials have no explicit long-range electrostatics. PET-MAD's energies favour large dipoles more than r²SCAN's do, so it probably exaggerates differences between layers. The slab's free faces can set its gap. The melt's height is fixed by an assumed volume for each oxide, which the added thickness mostly repeats.", "note": "This is one small glass. Its step scatters from glass to glass by 0.6 to 1.2 V, depending on the layer, so only the mean of many is a prediction. A state's shares are as the DFT code divides it among the atoms, and another division would give other shares.", "zero_of_the_shifts": "The blank only adds HfO₂ to HfO₂, which should shift nothing, yet its vacuum step lies 0.26 ± 0.05 V from that of the stack with no layer, for an unknown cause. So the zero of these shifts is unsure by about that much, and those from the blank were mostly more negative than the measured ones. This layer's mean shift is negative from the blank and positive from the stack with no layer, so the calculation doesn't show which way it moves a threshold.", "threshold_shift_of_all_cells_V": {"mean": -0.205, "standard_error": 0.072, "cells": 127, "mean_from_the_stack_with_no_layer": 0.057}, "r2SCAN": {"vacuum_step_hafnia_less_silica_eV": -0.663, "slab_gap_eV": 2.998, "highest_filled_state_shares": {"Si": 0.0, "O": 0.91, "Hf": 0.01, "In": 0.03, "Lu": 0.06}, "lowest_empty_state_shares": {"Si": 0.04, "O": 0.58, "Hf": 0.02, "In": 0.34, "Lu": 0.02}, "threshold_shift_V": -0.733, "largest_force_left_eV_per_angstrom": 0.088, "dopants": {"In": {"effective_coordination_number": 5.0, "oxygen_bond_angstrom": 2.134, "share_of_its_oxygens_on_Si": 0.21, "share_of_its_oxygens_on_Hf": 0.75}, "Lu": {"effective_coordination_number": 5.0, "oxygen_bond_angstrom": 2.19, "share_of_its_oxygens_on_Si": 0.4, "share_of_its_oxygens_on_Hf": 0.6}}, "Si_O_Si_bridges": 44, "oxygens_on_one_Si": 8, "O_O_bonds": 0}, "structure_from_the_learned_potentials": {"cell_angstrom": [10.5, 10.5, 29.0], "elements": "Si O O Si O O O O O O O O O O Si O O O O Si O Si O Si O O O Si O O Si O Si Si O O O O O Si O O Si Si Si Si Si O O O O O O Si Si O O O Si Si Si Si O O O O O O Si Si O O O O Hf O O Hf Hf O O Hf O O O O O Hf Hf O O Hf Hf O O Hf O O O O O Hf O O O Hf Hf Hf O O Hf O O O Hf O O O O O O O O Hf O Hf Hf Hf Hf O O O O O O O O Hf Hf Hf Hf O O O In In In O O O Lu In O O O O Lu O O O In In O O", "tags": "10011111001101001000000010101101100110010001010000011001001111001111100122122122222111111222112121112121222112121222112211221121211122121222111111111111111111111111", "positions_angstrom": [[5.654, 5.421, 9.897], [6.033, 1.217, 6.323], [3.886, 8.082, 8.639], [3.392, 3.404, 11.024], [8.161, 2.991, 11.842], [1.377, 9.782, 11.874], [8.683, 0.903, 10.325], [7.051, 4.859, 10.521], [4.447, 2.524, 8.05], [1.002, 2.716, 5.286], [6.013, 4.063, 12.896], [4.228, 4.827, 14.41], [8.086, 0.843, 8.009], [1.491, 7.973, 9.82], [3.244, 1.565, 8.58], [6.092, 9.52, 7.855], [2.16, 4.401, 11.148], [9.304, 9.105, 8.058], [6.905, 5.936, 6.052], [1.547, 9.244, 5.89], [5.449, 5.414, 8.302], [9.769, 4.477, 8.519], [0.288, 3.91, 7.419], [2.596, 6.413, 6.013], [8.261, 8.177, 13.778], [10.462, 9.365, 5.611], [9.8, 8.252, 11.441], [6.982, 0.121, 7.026], [8.905, 8.603, 17.804], [4.552, 4.391, 10.472], [2.14, 1.703, 5.901], [0.112, 5.232, 12.484], [5.812, 8.304, 11.356], [4.805, 9.402, 8.826], [7.857, 9.764, 5.957], [8.921, 3.233, 9.173], [5.231, 7.905, 12.823], [8.753, 5.523, 7.829], [1.642, 5.239, 5.415], [4.712, 3.426, 13.704], [5.622, 3.816, 6.151], [9.032, 7.354, 5.994], [8.516, 5.862, 6.265], [0.547, 10.116, 13.261], [4.952, 2.414, 6.499], [9.089, 2.448, 10.6], [9.152, 8.893, 6.423], [4.192, 6.049, 5.994], [2.104, 0.169, 5.349], [2.278, 7.878, 5.308], [9.487, 4.816, 5.404], [3.017, 2.123, 10.081], [0.141, 10.228, 9.651], [5.515, 5.344, 6.666], [2.284, 7.912, 8.39], [5.121, 9.448, 10.42], [2.138, 6.531, 7.568], [2.01, 1.713, 7.537], [9.159, 0.013, 8.989], [0.587, 9.032, 10.67], [0.559, 4.433, 11.186], [7.374, 4.371, 12.03], [3.814, 0.082, 8.417], [1.738, 9.137, 7.494], [0.035, 5.138, 9.79], [5.139, 2.361, 14.817], [5.681, 6.938, 10.465], [9.451, 10.361, 12.843], [8.634, 9.018, 12.419], [0.465, 4.179, 5.829], [3.65, 2.209, 5.552], [7.31, 8.971, 11.495], [7.321, 10.115, 23.647], [2.073, 3.104, 23.664], [7.693, 8.373, 19.59], [2.073, 10.109, 23.652], [4.516, 6.601, 23.714], [4.931, 10.072, 18.274], [5.945, 3.104, 22.173], [9.76, 3.108, 23.71], [7.32, 3.112, 23.641], [0.7, 10.11, 22.181], [9.762, 6.611, 23.704], [8.699, 10.14, 19.852], [3.418, 3.057, 19.657], [0.944, 10.12, 19.935], [10.133, 6.845, 15.867], [1.109, 8.33, 15.912], [7.573, 1.407, 19.583], [2.073, 6.611, 23.663], [4.516, 3.099, 23.708], [0.702, 3.11, 22.19], [2.332, 4.861, 19.558], [6.171, 10.195, 19.927], [10.086, 4.859, 21.895], [1.919, 1.016, 16.011], [2.109, 8.357, 21.701], [6.284, 4.915, 18.086], [9.003, 4.672, 17.967], [6.354, 8.249, 18.09], [7.357, 8.358, 21.696], [7.657, 4.849, 19.575], [10.084, 8.36, 21.889], [1.031, 6.552, 20.03], [2.112, 4.862, 21.708], [8.615, 8.359, 23.278], [3.365, 1.352, 23.286], [10.135, 10.205, 18.32], [0.955, 3.15, 20.058], [7.359, 4.867, 21.692], [2.394, 1.293, 19.525], [4.516, 10.102, 23.711], [5.911, 7.08, 15.652], [9.762, 10.109, 23.704], [8.612, 1.359, 23.275], [7.356, 1.36, 21.689], [0.347, 10.175, 16.406], [3.845, 8.267, 17.919], [10.084, 1.362, 21.891], [4.829, 1.352, 21.889], [3.47, 10.031, 19.765], [9.027, 1.442, 18.084], [4.834, 4.855, 21.898], [3.365, 8.351, 23.286], [1.11, 4.765, 17.914], [5.09, 6.572, 18.418], [8.612, 4.859, 23.278], [2.358, 8.249, 19.571], [5.947, 10.105, 22.178], [6.259, 3.083, 20.047], [1.031, 8.221, 18.019], [3.557, 6.553, 19.779], [2.109, 1.364, 21.701], [4.833, 8.353, 21.896], [2.194, 2.937, 15.733], [7.322, 6.61, 23.657], [8.763, 3.109, 19.95], [0.703, 6.61, 22.186], [5.951, 6.605, 22.183], [3.368, 4.852, 23.291], [10.177, 3.126, 18.487], [2.579, 6.89, 15.651], [5.542, 9.837, 16.238], [6.229, 6.606, 20.077], [2.662, 4.852, 16.001], [4.226, 8.289, 15.636], [4.991, 3.184, 18.31], [3.776, 4.938, 17.802], [0.078, 2.851, 11.116], [0.521, 8.601, 13.985], [7.584, 8.68, 16.033], [6.477, 1.181, 15.705], [8.083, 0.103, 15.554], [8.73, 6.642, 19.642], [1.172, 0.796, 14.119], [6.211, 1.49, 17.88], [9.789, 6.649, 13.711], [3.554, 1.044, 17.704], [7.872, 5.593, 13.01], [1.046, 1.512, 17.985], [5.91, 6.195, 13.805], [10.166, 6.476, 18.075], [2.73, 9.645, 15.587], [3.792, 2.842, 12.507]]}, "structure_after_r2SCAN": {"cell_angstrom": [10.5, 10.5, 29.0], "elements": "Si O O Si O O O O O O O O O O Si O O O O Si O Si O Si O O O Si O O Si O Si Si O O O O O Si O O Si Si Si Si Si O O O O O O Si Si O O O Si Si Si Si O O O O O O Si Si O O O O Hf O O Hf Hf O O Hf O O O O O Hf Hf O O Hf Hf O O Hf O O O O O Hf O O O Hf Hf Hf O O Hf O O O Hf O O O O O O O O Hf O Hf Hf Hf Hf O O O O O O O O Hf Hf Hf Hf O O O In In In O O O Lu In O O O O Lu O O O In In O O", "tags": "10011111001101001000000010101101100110010001010000011001001111001111100122122122222111111222112121112121222112121222112211221121211122121222111111111111111111111111", "positions_angstrom": [[5.71, 5.392, 9.89], [6.033, 1.217, 6.323], [3.886, 8.082, 8.639], [3.478, 3.36, 10.992], [8.33, 3.008, 11.774], [1.438, 9.93, 11.651], [8.741, 0.875, 10.287], [7.161, 4.888, 10.433], [4.447, 2.524, 8.05], [1.002, 2.716, 5.286], [6.184, 3.968, 12.764], [4.406, 4.954, 14.112], [8.086, 0.843, 8.009], [1.495, 7.972, 9.793], [3.244, 1.565, 8.58], [6.092, 9.52, 7.855], [2.269, 4.396, 11.044], [9.304, 9.105, 8.058], [6.905, 5.936, 6.052], [1.547, 9.244, 5.89], [5.449, 5.414, 8.302], [9.769, 4.477, 8.519], [0.288, 3.91, 7.419], [2.596, 6.413, 6.013], [8.392, 8.179, 13.575], [10.462, 9.365, 5.611], [9.838, 8.344, 11.229], [6.982, 0.121, 7.026], [9.261, 8.701, 17.344], [4.676, 4.296, 10.445], [2.14, 1.703, 5.901], [0.229, 5.111, 12.433], [5.844, 8.31, 11.338], [4.805, 9.402, 8.826], [7.857, 9.764, 5.957], [8.951, 3.2, 9.126], [5.346, 7.985, 12.867], [8.753, 5.523, 7.829], [1.642, 5.239, 5.415], [4.841, 3.468, 13.589], [5.622, 3.816, 6.151], [9.032, 7.354, 5.994], [8.516, 5.862, 6.265], [0.594, 10.279, 13.022], [4.952, 2.414, 6.499], [9.196, 2.41, 10.534], [9.152, 8.893, 6.423], [4.192, 6.049, 5.994], [2.104, 0.169, 5.349], [2.278, 7.878, 5.308], [9.487, 4.816, 5.404], [3.05, 2.074, 10.09], [0.235, 10.332, 9.465], [5.515, 5.344, 6.666], [2.284, 7.912, 8.39], [5.107, 9.431, 10.423], [2.138, 6.531, 7.568], [2.01, 1.713, 7.537], [9.198, 0.036, 8.926], [0.633, 9.139, 10.509], [0.668, 4.362, 11.108], [7.511, 4.367, 11.929], [3.814, 0.082, 8.417], [1.738, 9.137, 7.494], [0.059, 5.121, 9.778], [5.339, 2.533, 14.795], [5.655, 6.883, 10.558], [9.483, 10.44, 12.623], [8.706, 9.068, 12.239], [0.465, 4.179, 5.829], [3.65, 2.209, 5.552], [7.339, 8.976, 11.379], [7.657, 10.258, 23.121], [2.41, 3.247, 23.138], [8.023, 8.503, 19.113], [2.41, 10.252, 23.126], [4.853, 6.744, 23.187], [5.241, 10.211, 17.787], [6.282, 3.247, 21.647], [10.097, 3.251, 23.184], [7.657, 3.255, 23.114], [1.037, 10.253, 21.654], [10.099, 6.754, 23.178], [9.018, 10.28, 19.363], [3.773, 3.204, 19.128], [1.279, 10.306, 19.427], [10.591, 6.862, 15.502], [1.462, 8.486, 15.508], [7.884, 1.548, 19.083], [2.409, 6.754, 23.137], [4.853, 3.242, 23.182], [1.039, 3.254, 21.663], [2.709, 5.003, 19.054], [6.49, 10.346, 19.447], [10.422, 5.002, 21.369], [2.215, 1.207, 15.554], [2.446, 8.5, 21.175], [6.611, 5.039, 17.516], [9.325, 4.825, 17.469], [6.676, 8.491, 17.629], [7.694, 8.502, 21.17], [7.945, 4.988, 19.045], [10.42, 8.503, 21.363], [1.374, 6.676, 19.511], [2.449, 5.005, 21.182], [8.952, 8.502, 22.752], [3.701, 1.495, 22.76], [10.448, 10.358, 17.857], [1.293, 3.298, 19.544], [7.695, 5.01, 21.165], [2.719, 1.464, 19.017], [4.852, 10.245, 23.185], [6.076, 7.136, 15.529], [10.098, 10.252, 23.177], [8.948, 1.502, 22.748], [7.692, 1.503, 21.163], [0.7, 10.314, 15.99], [4.143, 8.46, 17.395], [10.421, 1.506, 21.364], [5.166, 1.496, 21.363], [3.807, 10.199, 19.274], [9.341, 1.59, 17.593], [5.171, 4.998, 21.372], [3.701, 8.494, 22.76], [1.449, 4.892, 17.414], [5.426, 6.732, 17.78], [8.949, 5.002, 22.752], [2.738, 8.401, 19.06], [6.283, 10.248, 21.652], [6.569, 3.237, 19.5], [1.364, 8.37, 17.574], [3.901, 6.703, 19.206], [2.445, 1.507, 21.175], [5.169, 8.496, 21.369], [2.521, 3.107, 15.177], [7.659, 6.754, 23.131], [9.079, 3.258, 19.453], [1.04, 6.753, 21.66], [6.288, 6.748, 21.657], [3.704, 4.996, 22.765], [10.478, 3.273, 18.004], [2.92, 7.093, 15.126], [5.834, 9.971, 15.688], [6.546, 6.741, 19.5], [2.78, 5.062, 15.605], [4.529, 8.518, 14.945], [5.303, 3.313, 17.705], [4.087, 5.086, 17.276], [0.215, 2.779, 10.972], [0.604, 8.744, 13.691], [7.835, 8.793, 15.69], [6.837, 1.299, 15.295], [8.424, 0.188, 15.2], [9.05, 6.768, 19.189], [1.217, 1.024, 13.768], [6.527, 1.573, 17.414], [10.009, 6.708, 13.481], [3.861, 1.19, 17.197], [8.009, 5.597, 12.903], [1.366, 1.711, 17.478], [6.129, 6.159, 13.746], [10.515, 6.614, 17.676], [2.995, 9.845, 14.988], [3.9, 2.795, 12.46]]}, "run_times": ["melt and quench of 2 cells with the learned potential PET-MAD, 64 runs (164 atoms): 2,206 to 5,253 s each on 4 vCPUs (AMD EPYC, Intel Xeon).", "r²SCAN relaxation, 128 runs (164 atoms): 121 to 874 s each on 16 vCPUs (AMD EPYC, Intel Xeon).", "HSE06 single point, 4 runs (164 atoms): 380 to 559 s each on 16 vCPUs (AMD EPYC)."]}